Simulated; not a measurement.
{"formula": "Cs5AcO4", "space_group": "C2/m", "property": "Bader charges", "method": {"name": "r²SCAN+rVV10, with Bader's analysis of the density", "program": "our DFT code", "known_error": "In our tests on over 100 crystals, our DFT code's and VASP's mean charges of an element differed by 0.01 e in the median, and by about 0.3 e at most, in perchlorates, where our DFT code's match a calculation with all the electrons."}, "notes": ["Sites are numbered by element in the order of the structure's list, and are given only where an element's atoms differ by 0.05 e or more.", "A Bader charge is not an oxidation state: in a salt it's usually smaller, and in an alloy it also counts how the atoms share the space.", "Our own script averages the atoms' charges, and gives any maximum of the density on a bond between two like atoms of a non-metal or metalloid to those atoms.", "The values leave out spin–orbit coupling.", "The remaining notes are on the crystal's structure and ground state.", "The gap in r²SCAN+rVV10 is typically 20 to 30% too narrow, by our tests.", "With spin–orbit coupling a gap in r²SCAN+rVV10 is usually too narrow, so it needn't be nearer the real one than the gap without."], "values": {"mean_charges_e": {"Cs": 0.72, "Ac": 2.17, "O": -1.45}, "charges_of_unlike_sites_e": {"Cs1": 0.77, "Cs2": 0.73, "Cs3": 0.69}, "mean_basin_volumes_Å3": {"Cs": 37.1, "Ac": 22.8, "O": 17.5}}, "structure": {"cell": {"a": 18.112, "b": 3.939, "c": 8.014, "beta": 103.45}, "sites": [["Cs", "2a", 0, 0, 0], ["Cs", "4i", 0.3348, 0, 0.6573], ["Cs", "4i", 0.3374, 0, 0.1818], ["Ac", "2c", 0, 0, 0.5], ["O", "4i", 0.1446, 0, 0.5727], ["O", "4i", 0.4955, 0, 0.2884]], "relaxed_in": "r²SCAN+rVV10", "starting_structure": "a calculated one from the Alexandria database"}, "ground_state": {"method": "r²SCAN+rVV10", "program": "our DFT code", "energy_above_hull_meV_per_atom": 17, "magnetic_order": "none"}, "run_times": {"this_property": ["Our DFT code, r²SCAN+rVV10 single point with Bader charges (10 atoms, 150 k-points): 15 s on 16 vCPUs (Intel Xeon)."]}}